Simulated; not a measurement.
{"formula": "Ti5Bi2", "space_group": "C2/m", "property": "a calculation that gave no result", "of": {"calculation": "the spins' linear response", "settings": {"transition": "Néel", "functional": "r2SCAN"}}, "method": {"name": "the spins' linear response, for the crystal as relaxed in r²SCAN", "program": "dft"}, "notes": ["The remaining notes are on the crystal's structure and ground state.", "r²SCAN can give a metal moments that are too large, or that the real one lacks, and can choose the wrong order."], "structure": {"cell": {"a": 9.838, "b": 3.748, "c": 7.275, "beta": 96.22}, "sites": [["Ti", "2a", 0, 0, 0], ["Ti", "4i", 0.14, 0, 0.4242], ["Ti", "4i", 0.3004, 0, 0.867], ["Bi", "4i", 0.4151, 0, 0.2749]], "relaxed_in": "r²SCAN", "starting_structure": "a calculated one from the Alexandria database"}, "ground_state": {"method": "r²SCAN", "program": "dft", "energy_above_hull_meV_per_atom": 48, "magnetic_order": "antiferromagnetic"}, "notes_on_the_results": {"notes": ["The calculation in r²SCAN gave no ordering temperature. The response didn't end in the time that it was given, so there are no values."]}, "run_times": {"this_calculation": ["r²SCAN single point (14 atoms, 72 k-points, spin-polarised, light settings): 14 s on 16 vCPUs (AMD EPYC).", "r²SCAN single point with exchange couplings, unfinished (14 atoms, 420 k-points, spin-polarised): 5.0 h on 16 vCPUs (AMD EPYC).", "Together these used 80 vCPU-hours."]}}